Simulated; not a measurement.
{"formula": "OsF5", "space_group": "P2_1/c", "property": "Bader charges", "method": {"name": "r²SCAN+rVV10, with Bader's analysis of the density", "program": "our DFT code", "known_error": "In our tests on over 100 crystals, our DFT code's and VASP's mean charges of an element differed by 0.01 e in the median, and by about 0.3 e at most, in perchlorates, where our DFT code's match a calculation with all the electrons."}, "notes": ["Sites are numbered by element in the order of the structure's list, and are given only where an element's atoms differ by 0.05 e or more.", "A Bader charge is not an oxidation state: in a salt it's usually smaller, and in an alloy it also counts how the atoms share the space.", "Our own script averages the atoms' charges, and gives any maximum of the density on a bond between two like atoms of a non-metal or metalloid to those atoms.", "The values leave out spin–orbit coupling.", "The remaining notes are on the crystal's structure and ground state.", "Without a U, the gap in r²SCAN+rVV10 of a compound with moments on an open d shell can be several times too narrow.", "With spin–orbit coupling a gap in r²SCAN+rVV10 is usually too narrow, so it needn't be nearer the real one than the gap without.", "The magnetic orders were compared without spin–orbit coupling, which is strong on Os, and can change which is lowest.", "r²SCAN+rVV10 can choose the wrong magnetic order, or give one to a crystal that really has none."], "caution": "The crystal's structure or ground state is in some doubt; see the notes after the results.", "structure": {"cell": {"a": 5.315, "b": 9.738, "c": 12.173, "beta": 99.02}, "sites": [["Os", "4e", 0.0023, 0.2426, 0.4974], ["Os", "4e", 0.3142, 0.5011, 0.7052], ["F", "4e", 0.022, 0.5776, 0.7468], ["F", "4e", 0.0949, 0.6677, 0.1406], ["F", "4e", 0.0977, 0.1606, 0.1443], ["F", "4e", 0.1957, 0.0945, 0.5496], ["F", "4e", 0.2073, 0.59, 0.5552], ["F", "4e", 0.2792, 0.1674, 0.9529], ["F", "4e", 0.2822, 0.6716, 0.9514], ["F", "4e", 0.3965, 0.0867, 0.3386], ["F", "4e", 0.415, 0.5799, 0.3505], ["F", "4e", 0.5011, 0.6542, 0.7503]], "relaxed_in": "r²SCAN+rVV10", "starting_structure": "a calculated one from the Materials Project"}, "values": {"mean_charges_e": {"Os": 2.73, "F": -0.55}, "charges_of_unlike_sites_e": {"F1": -0.55, "F2": -0.51, "F3": -0.63, "F4": -0.5, "F5": -0.64, "F6": -0.56, "F7": -0.54, "F8": -0.5, "F9": -0.55, "F10": -0.5}, "mean_basin_volumes_Å3": {"Os": 10.6, "F": 13.4}}, "ground_state": {"method": "r²SCAN+rVV10", "program": "our DFT code", "energy_above_hull_meV_per_atom": 0, "magnetic_order": "ferrimagnetic"}, "notes_on_the_results": {"notes": ["The remaining notes are on the crystal's structure and ground state.", "Its opposed Os moments are equal, as in an antiferromagnet, and it counts as ferrimagnetic only because no symmetry relates their sites.", "The ground state's band edges weren't searched for again with spin–orbit coupling, so its gap with that may be too wide."]}, "run_times": {"this_property": ["Our DFT code, r²SCAN+rVV10 single point with Bader charges (48 atoms, 72 k-points, spin-polarised): 2.2 min on 16 vCPUs (Intel Xeon)."]}}